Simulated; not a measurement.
{"formula": "RbPbVO5", "space_group": "C2/c", "property": "spin–orbit splittings at the band edges", "method": {"name": "r²SCAN with spin–orbit coupling", "program": "dft", "known_error": "In our tests on 11 semiconductors with no atom heavier than tellurium, r²SCAN's split-off energies were typically 5% under the measured ones (in Carrier and Wei, arXiv:cond-mat/0403409), while its gaps are usually too narrow, and its spin splittings have had only one test against measurement (Sakano et al., arXiv:1205.3005)."}, "notes": ["The bands, and so the gap, were made self-consistent with spin–orbit coupling, with no atom moved.", "The crystal has an inversion, which with time reversal keeps every level twofold, so no band's spins are split.", "Coordinates of k are in the reciprocal axes of the conventional cell.", "The remaining notes are on the crystal's structure and ground state.", "The gap in r²SCAN is typically 20 to 30% too narrow, by our tests."], "structure": {"cell": {"a": 7.368, "b": 10.002, "c": 7.58, "beta": 114.72}, "sites": [["Rb", "4e", 0, 0.3434, 0.25], ["Pb", "4a", 0, 0, 0], ["V", "4e", 0, 0.6926, 0.25], ["O", "4e", 0, 0.0772, 0.25], ["O", "8f", 0.0901, 0.2056, 0.6217], ["O", "8f", 0.1857, 0.4098, 0.9031]], "relaxed_in": "r²SCAN", "starting_structure": "a calculated one from the Alexandria database"}, "values": {"r²SCAN_gap_without_the_coupling_eV": 1.59, "r²SCAN_gap_with_the_coupling_eV": 1.61, "valence_top_at": "zone-boundary point k = (0.5, 0.5, 0)", "conduction_bottom_at": "zone-boundary point k = (0, 1, 0)", "valence_spin_splitting_meV": 0, "valence_spin_splitting_coefficient_α_eV_Å": 0, "conduction_spin_splitting_meV": 0, "conduction_spin_splitting_coefficient_α_eV_Å": 0}, "ground_state": {"method": "r²SCAN", "program": "dft", "energy_above_hull_meV_per_atom": 41, "magnetic_order": "none"}, "notes_on_the_results": {"notes": ["Without the coupling, neither edge is a threefold level that lies clear of the other bands, so no split-off energy is given."]}, "run_times": {"this_property": ["r²SCAN+SOC single point with band energies (16 atoms, 36 k-points, with a search for the band edges over many further k-points): 18 s on 16 vCPUs (Intel Xeon)."]}}